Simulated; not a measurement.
{"formula": "Mn4In4Se5S5", "space_group": "Cm", "property": "Bader charges", "method": {"name": "r²SCAN+rVV10, with Bader's analysis of the density", "program": "our DFT code", "known_error": "In our tests on over 100 crystals, our DFT code's and VASP's mean charges of an element differed by 0.01 e in the median, and by about 0.3 e at most, in perchlorates, where our DFT code's match a calculation with all the electrons."}, "notes": ["Sites are numbered by element in the order of the structure's list, and are given only where an element's atoms differ by 0.05 e or more.", "A Bader charge is not an oxidation state: in a salt it's usually smaller, and in an alloy it also counts how the atoms share the space.", "Our own script averages the atoms' charges, and gives any maximum of the density on a bond between two like atoms of a non-metal or metalloid to those atoms.", "The remaining notes are on the crystal's structure and ground state.", "Without a U, the gap in r²SCAN+rVV10 of a compound with moments on an open d shell can be several times too narrow.", "r²SCAN+rVV10 can choose the wrong magnetic order, or give one to a crystal that really has none."], "values": {"mean_charges_e": {"Mn": 1.28, "In": 1.15, "Se": -0.8, "S": -1.15}, "charges_of_unlike_sites_e": {"In1": 1.1, "In2": 1.16, "In3": 1.16, "In4": 1.16, "Se1": -0.95, "Se2": -0.76, "Se3": -0.76, "Se4": -0.76, "Se5": -0.75, "S1": -1.27, "S2": -1.07, "S3": -1.26, "S4": -1.06, "S5": -1.07}, "mean_basin_volumes_Å3": {"Mn": 12.1, "In": 19.8, "Se": 32.8, "S": 26.7}}, "structure": {"cell": {"a": 32.745, "b": 3.914, "c": 6.778, "beta": 101.95}, "sites": [["Mn", "2a", 0, 0, 0], ["Mn", "2a", 0.0892, 0, 0.7508], ["Mn", "2a", 0.4994, 0, 0.5045], ["Mn", "2a", 0.5883, 0, 0.2667], ["In", "2a", 0.2081, 0, 0.2109], ["In", "2a", 0.387, 0, 0.0559], ["In", "2a", 0.7037, 0, 0.704], ["In", "2a", 0.8859, 0, 0.5551], ["Se", "2a", 0.1304, 0, 0.1333], ["Se", "2a", 0.2455, 0, 0.9079], ["Se", "2a", 0.3457, 0, 0.3467], ["Se", "2a", 0.7476, 0, 0.4221], ["Se", "2a", 0.8461, 0, 0.85], ["S", "2a", 0.0444, 0, 0.381], ["S", "2a", 0.4614, 0, 0.1307], ["S", "2a", 0.5445, 0, 0.8784], ["S", "2a", 0.6291, 0, 0.6322], ["S", "2a", 0.9605, 0, 0.6296]], "relaxed_in": "r²SCAN+rVV10", "starting_structure": "a calculated one from the Materials Project"}, "ground_state": {"method": "r²SCAN+rVV10", "program": "our DFT code", "energy_above_hull_meV_per_atom": 46, "magnetic_order": "ferrimagnetic"}, "notes_on_the_results": {"notes": ["The remaining notes are on the crystal's structure and ground state.", "Its opposed Mn moments are equal, as in an antiferromagnet, and it counts as ferrimagnetic only because no symmetry relates their sites."]}, "run_times": {"this_property": ["Our DFT code, r²SCAN+rVV10 single point with Bader charges (18 atoms, 100 k-points, spin-polarised): 72 s on 16 vCPUs (AMD EPYC)."]}}